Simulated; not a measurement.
{"material": "amorphous Ta₇₆La₂₄ oxide", "nominal_atomic_percent": {"La": 7.36, "O": 69.33, "Ta": 23.31}, "how_its_cells_were_made": "The learned potential PET-MAD-S 1.6 cooled 6 melts of about 100 atoms (starting temperature 3900 to 4500 K) at 86 to 99 K/ps, with its pressure corrected to DFT's, to 45% of their starting temperature, and then to 300 K in a few ps. VASP, in r²SCAN+rVV10 without spin, then relaxed each glass's atoms and volume at 0 K. Springs kept the hot anions from pairing. So fast a quench leaves more disorder than a real glass has, and the composition may really crystallise or unmix.", "cell": "Number 6 of 6. One cell's values scatter about the glass's.", "atoms_in_the_cell": {"La": 8, "O": 72, "Ta": 24}, "structure": {"method": "A learned potential's quench, last relaxed in r²SCAN+rVV10 by our DFT code.", "cubic_cell_side_angstrom": 11.42, "positions_angstrom": {"La": [[0.82, 5.57, 1.3], [9.64, 6.01, 9.57], [10.29, 6.12, 4.76], [5.47, 0.55, 1.12], [2.1, 0.19, 8.26], [9.19, 2.3, 7.22], [6.51, 11.12, 8.74], [9.07, 11.18, 0.67]], "O": [[6.77, 10.55, 11.06], [3.48, 2.04, 7.9], [3.6, 6.08, 5.52], [7.83, 6.94, 5.87], [10.27, 0.11, 6.12], [5.18, 1.24, 9.97], [1.41, 0.98, 6.01], [3.42, 10.94, 3.18], [7.78, 6.49, 8.49], [1.92, 4.85, 3.6], [6.13, 6.22, 3.94], [10.55, 4.7, 2.71], [2.93, 7.98, 7.39], [10.68, 6.45, 7.28], [3.69, 2.32, 1.37], [1.5, 3.33, 1.57], [7.68, 9.01, 1.31], [8.04, 7.28, 11.08], [2.79, 10.23, 6.02], [8.81, 6.53, 2.41], [4.87, 4.5, 7.7], [0.98, 4.14, 10.59], [1.08, 6.89, 5.58], [4.9, 9.0, 4.75], [1.28, 10.17, 10.03], [0.99, 9.49, 1.4], [4.21, 10.35, 8.25], [6.83, 8.74, 9.31], [7.44, 1.69, 0.36], [10.43, 8.64, 4.81], [6.16, 1.89, 7.34], [8.34, 4.68, 4.15], [4.03, 3.68, 10.15], [5.17, 9.53, 1.7], [4.33, 4.26, 3.0], [3.96, 6.35, 9.45], [5.34, 7.37, 7.18], [10.28, 1.7, 11.24], [0.43, 7.55, 9.4], [10.13, 9.35, 11.1], [1.83, 1.76, 10.46], [4.58, 8.63, 10.75], [1.47, 1.71, 3.6], [0.43, 9.22, 7.27], [10.04, 9.2, 2.32], [9.89, 3.57, 9.28], [6.83, 4.67, 1.79], [2.0, 5.62, 7.8], [2.25, 8.61, 3.85], [8.62, 2.66, 2.51], [0.02, 1.57, 8.44], [8.43, 1.22, 9.24], [8.88, 9.11, 7.36], [3.68, 2.17, 4.52], [3.24, 5.21, 0.62], [2.04, 7.54, 0.1], [7.64, 1.31, 5.41], [3.79, 7.08, 2.77], [10.6, 2.75, 5.3], [9.92, 0.61, 3.48], [0.78, 10.7, 4.15], [6.11, 1.72, 3.48], [7.51, 11.3, 2.42], [5.52, 6.85, 0.75], [9.02, 4.27, 0.19], [5.76, 3.8, 5.36], [4.64, 0.31, 5.67], [10.68, 6.95, 0.25], [6.86, 3.5, 9.59], [6.28, 9.63, 6.87], [0.48, 7.13, 3.1], [8.2, 4.34, 6.73]], "Ta": [[11.34, 1.2, 4.68], [10.33, 9.67, 6.35], [5.39, 5.67, 2.39], [2.39, 6.61, 4.24], [0.95, 7.22, 7.58], [8.05, 1.23, 3.53], [2.82, 0.34, 4.83], [0.37, 9.13, 3.13], [0.56, 8.82, 10.95], [2.69, 3.25, 11.33], [6.48, 8.62, 11.21], [7.24, 7.91, 7.48], [7.14, 5.14, 5.45], [9.17, 7.85, 1.15], [3.79, 6.93, 11.16], [4.08, 9.1, 3.14], [11.42, 2.5, 10.02], [4.97, 2.7, 8.74], [5.67, 1.91, 5.38], [3.87, 6.02, 7.52], [8.23, 2.72, 10.46], [8.79, 4.5, 2.08], [2.79, 3.14, 3.0], [4.34, 9.27, 6.76]]}}, "density": {"method": "The volume that VASP's r²SCAN+rVV10 gave after the learned potential's quench.", "known_error": "It was 4% from the measured density (root mean square) in 45 oxide glasses and dense films.", "g_per_cm3": 7.37}, "thermal_conductivity": {"method": "Calculated by the harmonic theory of Allen and Feldman, in r²SCAN+rVV10 without spin, by our plane-wave PAW DFT code. That relaxed the cell's atoms again at its volume, to 0.003 eV/Å, and found its force constants by perturbation theory, at 500 eV and Γ. They were interpolated to 4×4×4 wavevectors, with the long-ranged forces of the Born charges. A mode's diffusivity sums its couplings to the others by the heat flux, and we gave that sum's delta function a Gaussian's standard deviation of 1 meV, which is four spacings of the lower half of the modes. The modes have Bose–Einstein statistics, and the structure is frozen at every temperature. Anharmonicity, the long free paths of sound waves, any electrons' heat and a film's interfaces are left out.", "known_error": "It usually reads low, and it failed its check on films. For about 55 bulk oxide glasses at room temperature, it gave a median 0.8 of the measured value, and 0.65 to 1.1 for eight in ten. About a quarter of those were measured as diffusivities, which we multiplied by our own heat capacities. For 19 oxide and nitride films the median was 0.8 too, but that range was 0.5 to 1.6, and it predicted the changes between one laboratory's films no better than assuming none. In–Zn and In–Ga–Zn oxides read 0.45 to 0.75, and no oxide of Hf or Zr could be checked. Other temperatures are nearly unchecked, and the cold values can be much lower still, as Si₃N₄'s was at 100 K.", "at_300_k_w_per_m_k": 0.648, "along_x_y_and_z_at_300_k_w_per_m_k": [0.694, 0.565, 0.686], "by_temperature_w_per_m_k": {"100 K": 0.344, "150 K": 0.458, "200 K": 0.542, "250 K": 0.604, "300 K": 0.648, "400 K": 0.706, "500 K": 0.739, "600 K": 0.759}}, "dielectric_response": {"method": "Perturbation theory in r²SCAN+rVV10 by our DFT code, on a shifted 2×2×2 mesh, with the ions' part from the harmonic modes at Γ. One soft mode can dominate that part in a cell.", "known_error": "These weren't themselves checked against measurements. In 356 oxide cells both constants were a median 2% above those of a method in VASP, whose static constant erred by about 25% against measured oxides. That one was 1.6 to 1.8 times too high for five of nine films with much La or Zr, and only 0.4 to 0.6 of the four highest measured constants, those of Nb₂O₅, SrTa₂O₆, LaLuO₃ and a bismuth borate.", "electronic_dielectric_constant": 4.19, "static_dielectric_constant": 19.5, "mean_born_charges_e": {"La": 4.42, "O": -2.46, "Ta": 5.89}}, "run_times": ["r²SCAN+rVV10 relaxation, perturbation theory with a field and Allen–Feldman sums in our DFT code (104 atoms): 758 s on 16 vCPUs (AMD EPYC)."]}